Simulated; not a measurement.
{"formula": "Nb3InBi5", "space_group": "P6/mmm", "property": "optical response and colour of a metal", "method": {"name": "r²SCAN+rVV10", "program": "dft", "known_error": "In our tests on 21 metals, its reflectance near 633 nm missed the measured one by 4 percentage points in the median, but by 19 to 28 in copper, TiN and AuAl₂, and in an earlier test by 38 in VN."}, "notes": ["The spectrum is that of independent particles, without local fields or spin–orbit coupling. The free electrons' damping isn't calculated, but taken as 0.1 eV. The transitions between bands are smeared by 0.1 eV, and their lifetimes, which would smooth peaks and dips, are left out.", "A reflectance is a flat surface's at normal incidence, and the colour is that of its mirror reflection in daylight. They and ε are means over polarisations. The film is free-standing and has that mean ε, and the sunlight is AM1.5G. The sphere is far smaller than the wavelength, and a value for a range is a mean over photon energy. The dip is the lowest clear local minimum from 390 to 750 nm, and its place is only rough.", "Local fields would change ε most for light polarised perpendicular to its layers.", "The lowest plasmon is taken as the first energy at which ε₁ rises through zero with an ε₂ under 2, or under 5 if that zero is sharp. The strongest peak of energy loss can lie far higher. Over 8 eV ε₁ often grazes zero, so the plasmon can be many eV wide, and another zero could have counted. Its energy hasn't been tested against measurement."], "values": {"unscreened_plasma_energy_of_free_electrons_eV": 3.01, "least_unscreened_plasma_energy_over_polarisations_eV": 2.19, "polarisation_of_plasmon_and_onset": "across c", "lowest_plasmon_eV": 15.56, "interband_onset_eV": null, "reflectance_percent": {"450 nm": 53, "550 nm": 51, "633 nm": 48, "650 nm": 48}, "permittivity_at_633_nm": {"ε1": 5.3, "ε2": 18}, "dip_in_reflectance": {"wavelength_nm": 630, "reflectance_percent": 48}, "interband_ε2": {"0.5 eV": 68, "0.75 eV": 31, "1 eV": 20, "1.25 eV": 23, "1.5 eV": 26, "2 eV": 18, "3 eV": 18, "5 eV": 8.4}, "colour_CIELAB": {"L*": 76, "a*": -1, "b*": -3, "C*": 3}, "sunlight_absorbed_by_an_opaque_piece_percent": 46, "daylight_through_a_10_nm_film_percent": 23, "width_of_hyperbolic_range_eV": 0.0, "absorption_of_a_small_sphere_in_water_um2_per_um3": {"400 to 700 nm": 12, "700 to 1350 nm": 5.0}, "mean_interband_ε2_from_800_to_2500_nm": 30}, "structure": {"cell": {"a": 5.797, "c": 8.863}, "sites": [["Nb", "3f", 0.5, 0, 0], ["In", "1b", 0, 0, 0.5], ["Bi", "1a", 0, 0, 0], ["Bi", "4h", "1/3", "2/3", 0.2826]], "relaxed_in": "r²SCAN+rVV10", "starting_structure": "a calculated one from the Open Quantum Materials Database"}, "ground_state": {"method": "r²SCAN+rVV10", "program": "dft", "energy_above_hull_meV_per_atom": 99, "magnetic_order": "none"}, "notes_on_the_results": {"notes": ["The free electrons' plasma energy is 3.01 eV (3.3 across c and 2.2 along c). The plasmon is given for light polarised across c, where the crystal conducts best. That polarisation's ε₁ first rises through zero at 1.10 eV, but with an ε₂ of 23 that is too damped to count as a plasmon. The lowest zero that is sharp, or has little loss, is the plasmon at 15.56 eV.", "Up to 8 eV, the mean ε₂ of the transitions between bands has a local peak of 30 at 1.4 eV. For light polarised across c, the ε₂ of the transitions between bands is already over 1 at 0.3 eV, the lowest energy that is looked at, so no onset is given. A clear window, in which it stays under 1 just above the plasmon, is looked for only where the plasmon lies under 5 eV.", "At 633 nm, depending on the polarisation, it reflects 50% across c and 44% along c, a contrast of 6 points.", "The absorption of a small sphere of it in water has no strong, clear peak between 0.5 and 5 eV, but rises to 60 μm² per μm³ by 5 eV. The sphere's plasmon needs ε₁ near −3.5 and a small ε₂.", "From 2.35 eV to 3.37 eV, ε₁ is negative for one polarisation and positive for another, and that is the widest of several such stretches. But to count as hyperbolic it has to be larger in size than ε₂ in both, and no such range is 0.05 eV wide. Within that stretch it comes nearest at 2.98 eV, where ε is −4.7 + 17i across c and 5.2 + 20i along c."]}, "run_times": {"this_property": ["r²SCAN+rVV10 single point with independent-particle optics (9 atoms, 320 k-points, 152 bands, k·p interpolation between the k-points): 91 s on 4 vCPUs (AMD EPYC)."]}}